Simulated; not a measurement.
{"formula": "Lu3B5O12", "space_group": "Pmna", "property": "doping limits", "method": {"name": "r²SCAN supercells of the charged native defects, at one k-point, corrected for their size, and set against HSE06's band edges", "program": "VASP 6.6.1, with our DFT code for the band edges and the permittivity, and pydefect 0.10.1 for the correction", "known_error": "Where two crystals' limits differed by 0.75 eV or more, the one with the lower value had reached the higher measured carrier density in 26 of 26 p-type pairs, mostly against three oxides, and 36 of 47 n-type ones, and in wide gaps the limits can be too hopeful by 0.7 eV or more."}, "notes": ["The limits are from vacancies of Lu, B and O; interstitial Lu, B and O; the antisites O on Lu, O on B, Lu on O and B on O. Of the sites of B and O, only three each were calculated. Net charges are in brackets, with any spin. With its electrons paired, each is taken at its usual charges, or, if it has none, at growing charges of both signs, up to one that is too great for it, and beyond 4 only as far as its ions' full charges lead. Unpaired electrons are tried where one of those states has a level for them. A listed state needn't be the defect's stable one anywhere in the gap, and at a high charge may include carriers that the host traps beside it. The supercell has 160 atoms, and its images lie 9.1 Å apart. There, at one mean-value k-point, away from Γ, VASP relaxed 136 defect structures with PBEsol, and then, with r²SCAN, each defect's best at each charge that it held. A relaxation stops, often at its first step in the second functional, once it is predicted to gain under 4 meV more in the first or 8 meV in the second, and that gain is counted. One that runs out of steps may have up to 50 meV left. The size correction (after Kumagai and Oba) uses a static permittivity of 9.6 to 10.1 by axis.", "A limit is the Fermi level at which the first of these native defects costs nothing, and says nothing of whether a dopant dissolves or is shallow.", "The remaining notes are on the crystal's structure and ground state.", "The measured crystal that matches it was made under high pressure, and may be only metastable at normal pressure.", "The gap in r²SCAN is typically 20 to 30% too narrow, by our tests."], "caution": "Some of these results are doubtful; see the notes after them.", "values": {"host_band_gap_eV": 7.17, "p_type_limit_above_valence_band_eV": 1.16, "n_type_limit_below_conduction_band_eV": 2.04, "growth_for_these_limits": "the best for each doping"}, "structure": {"cell": {"a": 12.728, "b": 4.573, "c": 12.424}, "sites": [["Lu", "4e", 0.1322, 0, 0], ["Lu", "8i", 0.1354, 0.0028, 0.3064], ["B", "4f", 0.3384, 0.5, 0], ["B", "4h", 0, 0.4575, 0.3736], ["B", "4h", 0, 0.4628, 0.1492], ["B", "8i", 0.2019, 0.4677, 0.8491], ["O", "4g", 0.25, 0.66, 0.25], ["O", "4h", 0, 0.2394, 0.6398], ["O", "4h", 0, 0.242, 0.0697], ["O", "4h", 0, 0.3043, 0.2613], ["O", "8i", 0.0949, 0.3396, 0.855], ["O", "8i", 0.0959, 0.335, 0.4257], ["O", "8i", 0.2041, 0.2215, 0.1517], ["O", "8i", 0.2331, 0.3087, 0.5644]], "relaxed_in": "r²SCAN", "starting_structure": "a measured one from the Crystallography Open Database"}, "ground_state": {"method": "r²SCAN", "program": "our DFT code", "energy_above_hull_meV_per_atom": 0, "magnetic_order": "none"}, "notes_on_the_results": {"notes": ["Aligned by the mean electrostatic potential, HSE06's valence-band top lies 0.87 eV below r²SCAN's, and its conduction-band bottom 0.42 eV above r²SCAN's, whose gap is 5.88 eV with the supercell's settings. The chemical potentials are bounded by the crystal's competing phases, calculated in our DFT code with r²SCAN at 0 K, and by O₂ at 1000 K and 1 bar, with free energies from CODATA and the NIST-JANAF tables. Any lower form of its own formula is ignored.", "p-type limit: 1.16 eV, counted from the valence-band top into the gap. With the Fermi level there, the O vacancy (2+) costs nothing. This is in the growth that favours p-type doping most, with chemical potentials, counted from the elements at 0 K, of −8.54 eV for Lu, −4.84 eV for B and −1.10 eV for O, in equilibrium with O₂ gas at 1000 K and 1 bar and solid LuB₃O₆ from the Materials Project.", "In that growth, with the Fermi level at the valence-band top, the formation energies, in the order in which the donors would pin it, are −2.31 eV for the O vacancy (2+), −2.04 eV for interstitial B (3+), −1.40 eV for interstitial Lu (3+), −0.12 eV for B on O (5+), 1.44 eV for Lu on O (5+), 1.54 eV for B on O (4+, spin 1/2), 2.58 eV for B on O (3+), 3.78 eV for Lu on O (4+, spin 1/2), 2.19 eV for interstitial B (2+, spin 1/2), 3.28 eV for interstitial Lu (2+, spin 1/2), 1.92 eV for the O vacancy (+, spin 1/2), 6.11 eV for Lu on O (3+), 5.69 eV for B on O (2+, spin 1/2), 10.36 eV for Lu on O (2+, spin 1/2), 6.04 eV for O on Lu (+), 6.34 eV for O on B (+), 8.87 eV for B on O (+) and 15.89 eV for Lu on O (+). For a lower form of B on O (5+) there is only a rough estimate from PBEsol, by which it would pin the Fermi level later. Around the O vacancy (2+), its nearest B (at first 1.41 Å away) moves about 0.4 Å outwards.", "n-type limit: 2.04 eV, counted from the conduction-band bottom into the gap. With the Fermi level there, the Lu vacancy (3−) costs nothing. This is in the growth that favours n-type doping most, with chemical potentials, counted from the elements at 0 K, of −3.86 eV for Lu, −0.18 eV for B and −4.21 eV for O, in equilibrium with solid LuBO₃ (structure by analogy) and solid B₆O from the Materials Project. The limit depends on how stable solid LuBO₃ really is, for which only a predicted structure was used.", "In that growth, with the Fermi level at the conduction-band bottom, the formation energies, in the order in which the acceptors would pin it, are −6.12 eV for the Lu vacancy (3−), −5.41 eV for the B vacancy (3−), −1.15 eV for the Lu vacancy (2−, spin 1/2), −0.92 eV for the B vacancy (2−, spin 1/2), −0.64 eV for B on O (3−), −1.04 eV for O on Lu (5−), −0.29 eV for interstitial O (2−), −0.54 eV for O on Lu (4−, spin 1/2), 0.41 eV for O on Lu (3−), 1.28 eV for O on B (3−), 1.16 eV for B on O (2−, spin 1/2), 3.82 eV for O on Lu (2−, spin 1/2), 4.59 eV for O on B (2−, spin 1/2), 2.83 eV for interstitial O (−, spin 1/2), 3.01 eV for B on O (−), 10.96 eV for Lu on O (3−), 11.95 eV for Lu on O (2−, spin 1/2), 8.84 eV for O on B (−), 8.89 eV for O on Lu (−, spin 1) and 12.21 eV for Lu on O (−). For a lower form of O on Lu (5−), O on B (5−) and a lower form of Lu on O (−) there is only a rough estimate from PBEsol, by which each would pin the Fermi level later. Around the Lu vacancy (3−), its 8 nearest O (at first 2.16 to 2.60 Å away) move about 0.1 Å outwards.", "HSE06 often falls short in a gap this wide. DD-RSH-CAM, a hybrid whose exact exchange follows the crystal's screening in r²SCAN, puts the band edges 9.0 eV apart, by our DFT code and without spin–orbit coupling. In oxides that is often 0.5 eV or more too wide. With its edges in place of HSE06's, the same defects would give a p-type limit of 2.35 eV and an n-type limit of 2.67 eV. In our tests on four oxides and nitrides, published n-type limits lay within about 0.2 eV of DD-RSH-CAM's, and three p-type ones between the two hybrids'.", "O on Lu (3+), O on Lu (2+), O on B (3+) and O on B (2+) are left out, since each doesn't hold that charge here, and takes electrons from the valence band or from distant atoms. Whether a defect holds a charge was tested only in PBEsol or r²SCAN, so a state that is left out might be held with the Fermi level between r²SCAN's band edge and HSE06's. One of the runs for O on Lu (5−) gave no usable energy, so a cheaper form may have been missed."]}, "run_times": {"this_property": ["Our DFT code, r²SCAN single point (80 atoms, 12 k-points): 9 s on 16 vCPUs (AMD EPYC).", "Our DFT code, HSE06 single point with band energies (80 atoms, 8 k-points, bands at 2 k-points): 5.3 min on 32 vCPUs (Intel Xeon).", "Our DFT code, r²SCAN single point with band energies (80 atoms, 32 k-points, bands at 4 k-points): 22 s on 16 vCPUs (AMD EPYC).", "Our DFT code, r²SCAN DFPT Γ-point phonons, permittivity and Born charges with their ground state (80 atoms, 12 k-points, further k-points of its own for the field's response): 4.2 min on 16 vCPUs (AMD EPYC).", "pydefect, finite-size charge corrections, 174 runs: 2 to 5 s each on 4 vCPUs, summing to 8.6 min.", "Our DFT code, r²SCAN DFPT permittivity and Born charges with their ground state (80 atoms, 12 k-points, further k-points of its own for the field's response): 1.7 min on 16 vCPUs (Intel Xeon).", "Our DFT code, RPA@r²SCAN dielectric matrix at one q-point with its ground state (80 atoms, 2 k-points, 3,016 empty bands, 100 eV screening cutoff): 13 min on 16 vCPUs (Intel Xeon).", "Our DFT code, DD-RSH-CAM single point (80 atoms, 8 k-points): 4.2 min on 32 vCPUs (Intel Xeon).", "Our DFT code, DD-RSH-CAM's screened stand-in single point with band energies (80 atoms, 8 k-points, bands at 2 k-points): 6.7 min on 32 vCPUs (Intel Xeon).", "Its runs, timed or not, include those on the perfect crystal, and any on an element, but not those behind its hull of competing phases."]}}